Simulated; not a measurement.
{"formula": "Ni5Zn2Sn", "space_group": "I4/mmm", "property": "Bader charges", "method": {"name": "r²SCAN, with Bader's analysis of the density", "program": "our DFT code", "known_error": "In our tests on over 100 crystals, our DFT code's and VASP's mean charges of an element differed by 0.01 e in the median, and by about 0.3 e at most, in perchlorates, where our DFT code's match a calculation with all the electrons."}, "notes": ["Sites are numbered by element in the order of the structure's list, and are given only where an element's atoms differ by 0.05 e or more.", "A Bader charge is not an oxidation state: in a salt it's usually smaller, and in an alloy it also counts how the atoms share the space.", "Our own script averages the atoms' charges, and gives any maximum of the density on a bond between two like atoms of a non-metal or metalloid to those atoms.", "Electrons between the atoms, as in an electride, count as an atom's unless the density has a maximum there.", "The values leave out spin–orbit coupling."], "values": {"mean_charges_e": {"Ni": -0.2, "Zn": 0.22, "Sn": 0.54}, "charges_of_unlike_sites_e": {"Ni1": -0.15, "Ni2": -0.21}, "mean_basin_volumes_Å3": {"Ni": 11.9, "Zn": 11.1, "Sn": 15.0}}, "structure": {"cell": {"a": 3.778, "c": 13.522}, "sites": [["Ni", "2a", 0, 0, 0], ["Ni", "8g", 0, 0.5, 0.1312], ["Zn", "4e", 0, 0, 0.2475], ["Sn", "2b", 0, 0, 0.5]], "relaxed_in": "r²SCAN", "starting_structure": "a calculated one from the Alexandria database"}, "ground_state": {"method": "r²SCAN", "program": "our DFT code", "energy_above_hull_meV_per_atom": 22, "magnetic_order": "none"}, "run_times": {"this_property": ["Our DFT code, r²SCAN single point with Bader charges (8 atoms, 972 k-points): 26 s on 4 vCPUs (AMD EPYC)."]}}